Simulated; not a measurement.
{"formula": "Li2PbZrF8", "space_group": "I-4", "property": "refractive index and optical absorption", "method": {"name": "r²SCAN by independent particles, moved to HSE06's gap, without excitons, local fields, phonons or spin–orbit coupling", "program": "dft", "known_error": "In our tests on 54 crystals with direct gaps over 1.2 eV, it missed the refractive index measured below the gap by 3% on average, while Abbe numbers were about a quarter too high, and absorption near the edge was often only half the measured."}, "notes": ["If p, d or f levels of Pb form a band edge, spin–orbit coupling mixes them, which can brighten a weak or forbidden transition, though not one that parity forbids.", "The onsets share the error of HSE06's gap. In our tests on ten halides of Tl or Pb, HSE06 without spin–orbit coupling missed the measured gap by 0.3 eV on average, either way.", "In our tests on five halides of Tl or Pb, HSE06's gap with the coupling was 0.4 to 1.0 eV narrower than the measured one.", "Coordinates of k are in the reciprocal axes of the conventional cell.", "The remaining notes are on the crystal's structure and ground state.", "The gap of a halide in r²SCAN is typically 25 to 35% too narrow, by our tests.", "With spin–orbit coupling a gap in r²SCAN is usually too narrow, so it needn't be nearer the real one than the gap without."], "caution": "Some of these results are doubtful; see the notes after them.", "values": {"refractive_index_at_long_wavelengths": 1.61, "electronic_permittivity": 2.59, "refractive_index_at_589_nm": 1.62, "refractive_index_at_589_nm_by_polarisation": {"across c": 1.62, "along c": 1.63}, "birefringence_at_long_wavelengths": 0.014, "birefringence_at_589_nm": 0.014, "abbe_number": 56, "onset_of_direct_absorption_at_1_per_μm_eV": 6.79, "onset_above_band_gap_eV": 0.08, "onset_of_direct_absorption_at_10_per_μm_eV": 6.79, "direct_absorption_at_589_nm_per_μm": 0, "efficiency_of_an_ideal_solar_cell_0.5_μm_thick_by_direct_absorption_percent": 0.0}, "structure": {"cell": {"a": 5.179, "c": 11.165}, "sites": [["Li", "2a", 0, 0, 0], ["Li", "2c", 0, 0.5, 0.25], ["Pb", "2b", 0, 0, 0.5], ["Zr", "2d", 0, 0.5, 0.75], ["F", "8g", 0.1268, 0.2825, 0.9067], ["F", "8g", 0.1855, 0.7876, 0.311]], "relaxed_in": "r²SCAN", "starting_structure": "a calculated one, made by putting other elements into a structure from the Materials Project or the Crystallography Open Database and relaxing it with the learned potential PET-OMat"}, "ground_state": {"method": "r²SCAN", "program": "dft", "energy_above_hull_meV_per_atom": 11, "magnetic_order": "none"}, "notes_on_the_results": {"notes": ["Every transition is moved up by 1.15 eV, which makes the least direct gap 6.79 eV, as in HSE06. The band gap in HSE06 is 6.71 eV, and without phonons nothing is absorbed between the two.", "The transition across r²SCAN's least direct gap, at a point near k = (0.27, 0.5, 0), is weak: its Kane energy 2|p|²/m is 0.32 eV, as a mean over polarisations (0.36 across c and 0.24 along c). The first transition at that point whose mean Kane energy is 1 eV or more lies 0.96 eV higher. But absorption is strong just above that gap, so the transition across the least direct gap doesn't describe the edge.", "Up to 14 eV, the mean ε₂, smoothed by 0.1 eV, has peaks of 2.3 at 7.8 eV, 4.1 at 9.3 eV, 3.8 at 11.0 eV and 1.7 at 13.0 eV.", "Spin–orbit coupling, which is left out, narrows the least direct gap by 0.28 eV, and may move the onsets by as much."]}, "run_times": {"this_property": ["HSE06 single point with band energies (12 atoms, 32 k-points, bands at 3 k-points): 15 s on 16 vCPUs (Intel Xeon).", "r²SCAN single point with independent-particle optics (12 atoms, 128 k-points, 86 bands, k·p interpolation between the k-points): 36 s on 4 vCPUs (Intel Xeon).", "r²SCAN single point with independent-particle optics (12 atoms, 128 k-points, 1 k-point for the optics, 29 empty bands): 21 s on 4 vCPUs (Intel Xeon).", "Together these used 7.8 vCPU-minutes."]}}